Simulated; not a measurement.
{"formula": "Mg2Pd4AuSb", "space_group": "R-3m", "property": "Mössbauer parameters", "of": {"nucleus": "197Au"}, "method": {"name": "r²SCAN", "program": "dft", "known_error": "Those of linear gold(I) were 11 to 38% too small, and those of square-planar gold(III) up to 1.9 mm/s off, most of all where the measured one is near zero."}, "notes": ["Spin–orbit coupling is left out, which can move the gradients at and beside Au and Sb. In our tests it moved some heavy elements' by next to nothing, and Bi's in Bi₂Se₃ by over half."], "values": {"sites": {"Au": {"isomer_shift_mm_per_s": null, "quadrupole_splitting_mm_per_s": 0.04}}}, "structure": {"cell": {"a": 4.527, "c": 22.233}, "sites": [["Mg", "6c", 0, 0, 0.2578], ["Pd", "6c", 0, 0, 0.1295], ["Pd", "6c", 0, 0, 0.3793], ["Au", "3a", 0, 0, 0], ["Sb", "3b", 0, 0, 0.5]], "relaxed_in": "r²SCAN", "starting_structure": "a calculated one from the Alexandria database"}, "ground_state": {"method": "r²SCAN", "program": "dft", "energy_above_hull_meV_per_atom": 40, "magnetic_order": "none"}, "notes_on_the_results": {"notes": ["The parameters are for atoms at rest. Velocities are for the γ ray of 77.3 keV. The splitting has the sign of eQVzz, for the ground level's tabulated quadrupole moment Q of +547 mb (Stone, IAEA, INDC(NDS)-0833, 2021).", "At Au the isomer shift comes out as +1.19 mm/s.", "At Au, a coarser mesh of k-points changes the quadrupole splitting by 0.02 mm/s.", "So its gradient, in 10²¹ V/m², isn't given as a value: Vzz = +0.37 along c (towards a neighbouring Pd) and η = 0.", "By Löwdin's projections in the DFT code, Au's d orbitals hold 9.79 electrons, and dxy + dx²−y² − (dxz + dyz)/2 − dz² is −0.01, with z along the axis of Vzz. These counts move charge from anions to cations, so they compare only between sites with like neighbours, and to about 0.03 electron. A positive imbalance makes Vzz more positive, but uneven p orbitals, which aren't counted, often outweigh it.", "The isomer shift is against a source in Pt, from the density at the nucleus by a straight line that is fitted to the measured shifts of 12 sites. It misses those by nearly a fifth of their range, so the shift isn't given as a value."]}, "run_times": {"this_property": ["r²SCAN single point with electric field gradients (8 atoms, 2,916 k-points): 76 s on 4 vCPUs (Intel Xeon).", "r²SCAN single point with electric field gradients on a coarser k-mesh as a check (8 atoms, 1,372 k-points): 36 s on 4 vCPUs (Intel Xeon).", "r²SCAN single point (8 atoms, 864 k-points): 27 s on 4 vCPUs (AMD EPYC).", "Together these used 9.3 vCPU-minutes."]}}